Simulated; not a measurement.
{"formula": "Sr2Pd6SnB", "space_group": "R-3m", "property": "plasma frequency and Fermi velocity", "method": {"name": "r²SCAN", "program": "The DFT code and BoltzTraP2 26.3.1", "known_error": "In our tests on 28 metals, its plasma frequencies missed the measured ones by 13% in the median and were mostly too high, most of all in the magnets Fe and FeSn, at 1.7 and 2.6 times the measured."}, "notes": ["BoltzTraP2 interpolated the bands from 299 irreducible k-points. The sums over the Fermi surface are at 300 K, without spin–orbit coupling. The plasma frequency is Drude's, unscreened. All electrons are taken to have one mean free path λ, which isn't calculated. Correlations that make electrons heavier are left out."], "values": {"plasma_frequency_eV": 3.4, "rms_fermi_velocity_1e5_m_per_s": 4.67, "resistivity_times_mean_free_path_1e-16_ohm_m2": 21.6, "lowest_plasma_frequency_eV": 3.16, "highest_plasma_frequency_eV": 3.83, "resistivity_times_mean_free_path_along_best_axis_1e-16_ohm_m2": 18.0, "resistivity_times_mean_free_path_along_worst_axis_1e-16_ohm_m2": 23.9}, "structure": {"cell": {"a": 5.911, "c": 19.389}, "sites": [["Sr", "6c", 0, 0, 0.2749], ["Pd", "18h", 0.1595, 0.8405, 0.1097], ["Sn", "3a", 0, 0, 0], ["B", "3b", 0, 0, 0.5]], "relaxed_in": "r²SCAN", "starting_structure": "a calculated one from the Alexandria database"}, "ground_state": {"method": "r²SCAN", "program": "dft", "energy_above_hull_meV_per_atom": 11, "magnetic_order": "none"}, "notes_on_the_results": {"notes": ["The plasma frequency is 3.16 eV in the ab plane and 3.83 along c, with a root mean square of 3.40. On their own k-mesh, these sums have 0.40 states per eV and atom at the Fermi level.", "The resistivity times λ is 23.9 × 10⁻¹⁶ Ω m² in the ab plane and 18.0 along c, with a harmonic mean of 21.6."]}, "run_times": {"this_property": ["r²SCAN single point with band energies (10 atoms, 245 k-points, bands at 49 k-points): 17 s on 4 vCPUs (AMD EPYC).", "r²SCAN single point with band energies, 4 runs (10 atoms, 245 k-points): from 12 s (bands at 146 k-points) to 23 s (bands at 320 k-points) on 16 vCPUs (AMD EPYC), summing to 73 s.", "BoltzTraP2, band interpolation and Boltzmann transport, 3 runs (10 atoms, 4 bands): from 4 s (49 irreducible k-points) to 6 s (299 irreducible k-points) on 4 vCPUs (Intel Xeon), summing to 14 s.", "Together these used 22 vCPU-minutes."]}}